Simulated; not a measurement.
{"what": "The passage of one Sr atom through monolayer 1H-MoS₂ with O in place of one S of the upper face.", "series": ["Metals through monolayer 1H-MoS₂ with O in place of one S of the upper face (the metal changes)", "Sr through openings in monolayer 1H-MoS₂ (the opening changes)", "Sr through sheets with O in place of one chalcogen of the upper face (the sheet changes)"], "method": "Plane-wave PAW DFT in our DFT code, with a smooth cutoff about 540 eV, Gaussian smearing of 0.01 eV, a dipole correction and a search for lower electronic states at each minimum and top. Structures, and every value that names no other method, are from r²SCAN+rVV10 on Γ alone, at its own lattice constant. The values of HSE06+rVV10, rev-vdW-DF2, RPBE are single points at those structures, and not their own minima or saddles. HSE06's rVV10 has our DFT code's own fitted damping. RPBE has no dispersion. Each value under energies includes the change that r²SCAN+rVV10 gave on a Γ-centred 3×3 k-mesh. The periodic cell is neutral, with one guest, and the sheet free-standing, with no substrate, metal film or field. Energies are static, with no zero-point or thermal terms, and with collinear spin and no spin–orbit coupling.", "search": "The learned potential PET-MAD-S 1.6 proposed the structures: it dropped the atom on up to ten spots of each face (or of one, where they're alike) and put it at 16 random places in the sheet, all within 2.4 Å of the defect's middle, and relaxed 10 ways through, of which 3 had their minima relaxed in DFT. The minima and tops given here were then relaxed in r²SCAN+rVV10, with every atom free and the cell fixed, the tops by a climbing elastic band. The atom was also dropped into the widest channel in r²SCAN+rVV10 itself. The path is the lowest over all those hops, which may be joined through copies by symmetry. Hops that looked far lower than the highest weren't climbed. No path was tried on which the atom stays behind in place of one of the sheet's, so a lower route may exist.", "lab_check": "The barriers are unchecked, as we found no measured one for a metal's passage through a known opening. Against related measurements, mostly on supported sheets or bulk crystals, r²SCAN+rVV10 missed two of our marks. Taking a top under the free atom's energy plus 0.3 eV as passable, it gave 4 of 5 reported outcomes (3 of them inferred with DFT's help), but not the only one that was blocked, Au at bilayer silica. For K on graphene it gave a binding 46% (0.46 eV) stronger, and a height just over 7% lower, than those on graphite, against marks of 25% and 7%. It met our marks on 6 bond lengths in graphene's holes (1.2% off on average; 4 are EXAFS fits of N-doped carbon powders) and on adatoms' sites and magnetism (5 of 6 right, but not Co's site).", "known_errors": "The search can miss a lower path or minimum. A second one, with other random starts and twice the effort, moved 5 of 58 random cases' barriers by over 0.1 eV: one down by 0.4 eV (53%), and four up by 8 to 14%. Another learned potential led DFT to a barrier over 0.1 eV lower in 2 of 27 (by 4 to 5%), and to such a deeper minimum in 1 of 28 (by 7% of its binding). Cells about twice as large moved 10 barriers by 0.05 eV on average (1.5% of their mean, but 45% of the smallest), and their binding energies by up to 7%, though the cases that depend most on the k-mesh weren't among them. In 4 cases VASP, on the same structures, differed by up to 0.02 eV in the barrier (at most 8%) and up to 0.13 eV in the binding energy (29% of that one).", "definitions": "A minimum counts if the guest has pulled none of the sheet's atoms from its place and lies within 3.2 Å of the defect's axis, or else only where no other was found. A landing is the lowest such one that an atom dropped from that side relaxed into, which can lie within the sheet, or at which the proposed paths stopped at over 2.1 Å from the middle on that side, if the way from there has the same top. A barrier is the path's top over that landing, so it leaves out the energy to get away again afterwards. The binding energy is the free atom's and the empty sheet's, less that of the deepest minimum that counts, which needn't lie on the path. A height is over the sheet's middle plane, as that lies about the atom. The solid metal is fcc Sr.", "doubts": ["Some of these results are doubtful; see the notes after them."], "empty_sheet": {"cell": "Mo27S53O1", "unstrained_lattice_constant_A": 3.172, "faces_are_alike": false, "widest_straight_channel_radius_to_the_nuclei_A": 1.78, "cell_moment_muB": {"r²SCAN+rVV10": 0.0, "HSE06+rVV10": 0.0, "rev-vdW-DF2": 0.0, "RPBE": 0.0}, "highest_filled_and_lowest_empty_level_from_the_upper_vacuum_eV": {"r²SCAN+rVV10": [-6.13, -4.46], "HSE06+rVV10": [-6.46, -4.34]}, "about": "This is the lowest form that was found from starts near the plain cut. One whose atoms have hopped to other sites could be lower.", "largest_move_as_the_opening_relaxed_A": 0.18}, "free_atom_moment_muB": {"r²SCAN+rVV10": 0.0, "HSE06+rVV10": 0.0, "rev-vdW-DF2": 0.0, "RPBE": 0.0}, "outcome": "In r²SCAN+rVV10 the cell's moment is 2 μB at the upper landing and 0 at the top, so the barrier assumes that the spin changes freely on the way.", "energies": {"barrier_from_above_eV": {"r²SCAN+rVV10": 8.17, "HSE06+rVV10": 7.56, "rev-vdW-DF2": 7.72, "RPBE": 8.04}, "barrier_from_below_eV": {"r²SCAN+rVV10": 7.14, "HSE06+rVV10": 6.57, "rev-vdW-DF2": 6.83, "RPBE": 7.26}, "binding_energy_eV": {"r²SCAN+rVV10": 2.78, "HSE06+rVV10": 2.65, "rev-vdW-DF2": 2.07, "RPBE": 1.33}, "top_over_the_free_atom_eV": {"r²SCAN+rVV10": 5.4, "HSE06+rVV10": 4.91, "rev-vdW-DF2": 5.65, "RPBE": 6.7}, "deepest_minimum_over_the_solid_metal_eV": {"r²SCAN+rVV10": -0.8}, "top_over_the_solid_metal_eV": {"r²SCAN+rVV10": 7.37}, "deepest_minimum_over_an_adatom_on_the_perfect_sheet_eV": {"r²SCAN+rVV10": -1.02, "HSE06+rVV10": -1.07, "rev-vdW-DF2": -0.77, "RPBE": -0.64}, "top_over_an_adatom_on_the_perfect_sheet_eV": {"r²SCAN+rVV10": 7.15, "HSE06+rVV10": 6.49, "rev-vdW-DF2": 6.95, "RPBE": 7.4}}, "agreement": {"barrier_from_above": "The 4 functionals span 0.61 eV (7% of r²SCAN+rVV10's value), and agree on the sign.", "binding_energy": "The 4 functionals span 1.45 eV (52% of r²SCAN+rVV10's value), and agree on the sign.", "top_over_the_free_atom": "The 4 functionals span 1.79 eV (33% of r²SCAN+rVV10's value), and agree on the sign."}, "rates": {"about": "log₁₀ of the passages a second of an atom at the upper landing, by Arrhenius's law with an assumed, and not calculated, attempt frequency of 10¹³ per second. It leaves out getting away on the far side, and the atom's leaving by easier ways.", "at_100_C": {"r²SCAN+rVV10": -97.3, "HSE06+rVV10": -89.1, "rev-vdW-DF2": -91.3, "RPBE": -95.6, "spread_in_decades": 8.2}, "at_400_C": {"r²SCAN+rVV10": -48.2, "HSE06+rVV10": -43.6, "rev-vdW-DF2": -44.8, "RPBE": -47.2, "spread_in_decades": 4.6}}, "landing_from_above": {"height_A": 3.12, "nearest_neighbours_A": {"O": [2.22], "S": [2.92, 2.93], "Mo": [3.5, 3.51]}, "guest_hirshfeld_moment_muB": 0.0, "guest_bader_charge_e": 1.64, "largest_move_of_a_sheet_atom_A": 0.09, "cell_moment_muB": {"r²SCAN+rVV10": 2.0, "HSE06+rVV10": 2.0, "rev-vdW-DF2": 2.0, "RPBE": 2.0}, "about_the_moments": "On the finer k-mesh r²SCAN+rVV10 gives the cell 1.56 μB, so these moments, and the splitting of any levels, come partly from the coarser one.", "highest_filled_and_lowest_empty_level_from_the_upper_vacuum_eV": {"r²SCAN+rVV10": [-3.51, -3.28], "HSE06+rVV10": [-3.65, -3.16]}}, "landing_from_below": {"height_A": -3.58, "nearest_neighbours_A": {"S": [2.77, 2.77, 2.79], "Mo": [3.55]}, "guest_hirshfeld_moment_muB": 0.02, "guest_bader_charge_e": 1.58, "largest_move_of_a_sheet_atom_A": 0.08, "cell_moment_muB": {"r²SCAN+rVV10": 2.0, "HSE06+rVV10": 2.0, "rev-vdW-DF2": 2.0, "RPBE": 2.0}, "about_the_moments": "On the finer k-mesh r²SCAN+rVV10 gives the cell 1.56 μB, so these moments, and the splitting of any levels, come partly from the coarser one.", "highest_filled_and_lowest_empty_level_from_the_upper_vacuum_eV": {"r²SCAN+rVV10": [-4.59, -4.39], "HSE06+rVV10": [-4.7, -4.45]}}, "top_of_the_path": {"height_A": -0.19, "nearest_neighbours_A": {"O": [2.17], "Mo": [2.38, 2.89, 2.89, 3.34, 3.34], "S": [2.57, 2.89, 2.89, 3.09, 3.09]}, "guest_hirshfeld_moment_muB": 0.0, "guest_bader_charge_e": 1.24, "sheet_bonds_opened": ["Mo–O from 2.06 to 4.27 Å", "Mo–S from 2.41 to 4.72 Å"], "sheet_bonds_made": ["Mo–S from 4.07 to 2.45 Å", "Mo–S from 4.02 to 2.45 Å"], "largest_move_of_a_sheet_atom_A": 1.78, "cell_moment_muB": {"r²SCAN+rVV10": 0.0, "HSE06+rVV10": 0.0, "rev-vdW-DF2": 0.0, "RPBE": 0.0}, "highest_filled_and_lowest_empty_level_from_the_upper_vacuum_eV": {"r²SCAN+rVV10": [-5.54, -4.86], "HSE06+rVV10": [-5.9, -4.77]}, "energy_of_bending_the_sheet_alone_eV": 8.14}, "path": {"about": "From above to below, in r²SCAN+rVV10, without the finer mesh. Energies count from the landing from above, and the images' include the smearing's entropy.", "steps": [{"minimum_eV": 0.0, "height_A": 3.12, "nearest_neighbours_A": {"O": [2.22], "S": [2.92, 2.93], "Mo": [3.5, 3.51]}}, {"hop": "climbed", "top_eV": 8.4, "images_height_A": [3.12, 2.99, 2.58, 1.21, -0.19, -1.42, -2.71, -3.36, -3.58], "images_eV": [0.0, 0.66, 3.92, 7.08, 8.4, 7.25, 5.59, 3.12, 1.09], "images_cell_moment_muB": [2.0, 2.0, 0.0, 0.0, 0.0, 0.0, 0.0, 2.0, 2.0]}, {"minimum_eV": 1.09, "height_A": -3.58, "nearest_neighbours_A": {"S": [2.77, 2.77, 2.79], "Mo": [3.55]}}], "crosses_this_far_from_the_axis_A": 1.2, "higher_paths_tops_eV": [8.56, 9.26]}, "structures": {"about": "Cartesian positions in Å, from r²SCAN+rVV10, of the guest and of 24 of the sheet's atoms about its way.", "cell": [[14.276, 8.242, 0.0], [-14.276, 8.242, 0.0], [0.0, 0.0, 17.0]], "empty": ["Mo 3.16 -1.82 -0.02", "Mo 1.52 0.88 -0.08", "S 3.10 0.01 1.53", "S 3.17 0.01 -1.58", "Mo 4.74 0.92 0.00", "Mo -1.52 0.88 -0.08", "O 0.00 0.00 1.00", "S 0.00 0.00 -1.73", "S -1.55 2.68 1.53", "S -1.60 2.74 -1.58", "Mo 0.00 3.64 -0.02", "S 1.55 2.68 1.53", "S 1.60 2.74 -1.58", "Mo 3.17 3.65 0.00", "S 4.75 2.74 1.57", "S 4.76 2.75 -1.55", "Mo -3.16 -1.82 -0.02", "S -1.54 -2.68 1.53", "S -1.57 -2.75 -1.58", "Mo 0.00 -1.75 -0.08", "S 1.54 -2.68 1.53", "S 1.57 -2.75 -1.58", "S -3.10 0.01 1.53", "S -3.17 0.01 -1.58"], "landing_from_above": ["Sr 0.63 -0.36 3.01", "Mo 3.18 -1.83 -0.03", "Mo 1.55 0.90 -0.12", "S 3.12 0.00 1.52", "S 3.21 0.00 -1.58", "Mo 4.76 0.93 0.01", "Mo -1.58 0.91 -0.13", "O -0.03 0.02 0.93", "S 0.00 0.00 -1.75", "S -1.56 2.68 1.50", "S -1.61 2.77 -1.61", "Mo -0.01 3.65 -0.03", "S 1.53 2.67 1.52", "S 1.60 2.77 -1.59", "Mo 3.17 3.65 0.02", "S 4.76 2.75 1.57", "S 4.77 2.76 -1.53", "Mo -3.17 -1.82 -0.03", "S -1.55 -2.66 1.52", "S -1.60 -2.77 -1.59", "Mo -0.01 -1.80 -0.12", "S 1.56 -2.70 1.52", "S 1.60 -2.78 -1.58", "S -3.10 0.01 1.50", "S -3.21 0.00 -1.61"], "landing_from_below": ["Sr 1.73 1.00 -3.66", "Mo 3.15 -1.86 -0.03", "Mo 1.52 0.88 -0.12", "S 3.10 0.01 1.49", "S 3.23 -0.02 -1.57", "Mo 4.78 0.94 0.00", "Mo -1.56 0.90 -0.09", "O 0.00 0.00 0.92", "S -0.05 -0.03 -1.78", "S -1.57 2.68 1.52", "S -1.62 2.76 -1.59", "Mo -0.03 3.66 -0.03", "S 1.56 2.68 1.49", "S 1.59 2.81 -1.57", "Mo 3.20 3.67 0.00", "S 4.76 2.75 1.56", "S 4.78 2.76 -1.56", "Mo -3.16 -1.82 -0.03", "S -1.54 -2.69 1.52", "S -1.59 -2.78 -1.58", "Mo 0.00 -1.80 -0.09", "S 1.54 -2.70 1.52", "S 1.58 -2.79 -1.59", "S -3.10 0.01 1.52", "S -3.20 0.01 -1.58"], "top_of_the_path": ["Sr 1.01 0.58 -0.29", "Mo 3.24 -1.89 -0.03", "Mo 3.05 1.76 0.02", "S 3.40 -0.06 1.55", "S 3.51 -0.06 -1.58", "Mo 5.21 0.67 0.04", "Mo -1.88 0.73 -0.18", "O -0.56 -0.32 0.91", "S -0.63 -0.36 -2.03", "S -1.53 2.56 1.44", "S -1.58 2.69 -1.60", "Mo -0.02 3.75 -0.03", "S 1.65 2.98 1.55", "S 1.71 3.07 -1.58", "Mo 3.19 4.18 0.04", "S 4.71 2.72 1.54", "S 4.74 2.73 -1.47", "Mo -3.34 -1.93 -0.07", "S -1.74 -2.81 1.51", "S -1.83 -2.96 -1.67", "Mo -0.31 -1.99 -0.18", "S 1.45 -2.61 1.44", "S 1.54 -2.71 -1.60", "S -3.30 -0.10 1.51", "S -3.48 -0.11 -1.67"]}, "notes_on_the_results": {"doubts": ["The finer k-mesh moved r²SCAN+rVV10's binding energy from 3.05 to 2.78 eV, so it probably depends on the cell's size too. On that mesh the guest leaves a band partly filled, which at this coverage costs an energy that a lone atom wouldn't pay."]}, "run_times": ["relaxation with r²SCAN+rVV10 in our DFT code (3 atoms): 6 s on 8 vCPUs (AMD EPYC).", "starting structures, relaxed by the learned potential PET-MAD-S 1.6 (81 atoms): 47 s on 4 vCPUs (AMD EPYC).", "r²SCAN+rVV10 relaxations in our DFT code, with searches for lower electronic states, 15 runs (81 to 82 atoms): 110 to 3,216 s each on 16 vCPUs (AMD EPYC, Intel Xeon).", "a search for resting places and paths, by the learned potential PET-MAD-S 1.6 (82 atoms): 2,406 s on 8 vCPUs (AMD EPYC).", "r²SCAN+rVV10 climbing elastic band in our DFT code, with a search for lower electronic states at its top, 4 runs (82 atoms): 2,494 to 8,631 s each on 16 vCPUs (AMD EPYC, Intel Xeon).", "single points in our DFT code, with searches for lower electronic states, by r²SCAN+rVV10, rev-vdW-DF2, RPBE, 5 runs (1 to 82 atoms): 61 to 3,083 s each on 16 vCPUs (AMD EPYC, Intel Xeon).", "HSE06+rVV10 single point in our DFT code, started from r²SCAN+rVV10's, with searches for lower electronic states, 4 runs (1 to 82 atoms): 23 to 122 s each on one H100.", "single points in our DFT code, with searches for lower electronic states, by r²SCAN+rVV10 (81 atoms): 214 s on 16 vCPUs (AMD EPYC).", "HSE06+rVV10 single point in our DFT code, started from r²SCAN+rVV10's, with searches for lower electronic states (81 atoms): 45 s on one H200.", "r²SCAN+rVV10 relaxation of the solid metal in our DFT code (1 atoms): 98 s on 8 vCPUs (Intel Xeon)."]}